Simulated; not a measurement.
{"formula": "Sr2Pt6SiB", "space_group": "R-3m", "property": "Bader charges", "method": {"name": "r²SCAN, with Bader's analysis of the density", "program": "our DFT code", "known_error": "In our tests on over 100 crystals, our DFT code's and VASP's mean charges of an element differed by 0.01 e in the median, and by about 0.3 e at most, in perchlorates, where our DFT code's match a calculation with all the electrons."}, "notes": ["A Bader charge is not an oxidation state: in a salt it's usually smaller, and in an alloy it also counts how the atoms share the space.", "Our own script averages the atoms' charges, and gives any maximum of the density on a bond between two like atoms of a non-metal or metalloid to those atoms.", "Electrons between the atoms, as in an electride, count as an atom's unless the density has a maximum there.", "The values leave out spin–orbit coupling."], "structure": {"cell": {"a": 5.888, "c": 18.041}, "sites": [["Sr", "6c", 0, 0, 0.2849], ["Pt", "18h", 0.1538, 0.8462, 0.106], ["Si", "3a", 0, 0, 0], ["B", "3b", 0, 0, 0.5]], "relaxed_in": "r²SCAN", "starting_structure": "a calculated one from the Alexandria database"}, "values": {"mean_charges_e": {"Sr": 1.43, "Pt": -0.68, "Si": 1.02, "B": 0.21}, "mean_basin_volumes_Å3": {"Sr": 16.9, "Pt": 21.6, "Si": 11.3, "B": 6.0}}, "ground_state": {"method": "r²SCAN", "program": "our DFT code", "energy_above_hull_meV_per_atom": 28, "magnetic_order": "none"}, "run_times": {"this_property": ["Our DFT code, r²SCAN single point with Bader charges (10 atoms, 675 k-points): 42 s on 4 vCPUs (AMD EPYC)."]}}